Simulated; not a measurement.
{"formula": "Sc3Al3C2O5", "space_group": "P6_3/mmc", "property": "elastic stiffness", "method": {"name": "r²SCAN, from the stresses under strains of about 1% with the atoms relaxed, at 0 K", "program": "dft", "known_error": "In our tests of r²SCAN on semiconductors and insulators without moments, the bulk modulus was typically 6% from the measured one (167 crystals), and the shear modulus 4%, mostly too high (57)."}, "notes": ["The constants are the independent ones, in Voigt's notation, with x along a and y in the plane of a and b.", "The first three moduli are a polycrystal's, as Hill's means of Reuss's and Voigt's bounds, and they give the sound speeds and the Debye temperature. The hydrostatic bulk modulus is a single crystal's, in the limit of zero pressure. The minimum conductivity is Cahill's estimate of what vibrations alone would carry in the same solid fully disordered, at high temperature, and isn't the crystal's.", "An elastically stable crystal can still have unstable vibrations."], "structure": {"cell": {"a": 3.253, "c": 31.527}, "sites": [["Sc", "2a", 0, 0, 0], ["Sc", "4f", "1/3", "2/3", 0.1596], ["Al", "2b", 0, 0, 0.25], ["Al", "4f", "1/3", "2/3", 0.5692], ["C", "4f", "1/3", "2/3", 0.0464], ["O", "2c", "1/3", "2/3", 0.25], ["O", "4e", 0, 0, 0.1912], ["O", "4f", "1/3", "2/3", 0.6277]], "relaxed_in": "r²SCAN", "starting_structure": "a calculated one from the Materials Project"}, "values": {"bulk_modulus_GPa": 195, "shear_modulus_GPa": 124, "young_modulus_GPa": 306, "poisson_ratio": 0.24, "elastically_stable": true, "elastic_constants_GPa": {"C11": 359, "C12": 104, "C13": 124, "C33": 329, "C44": 131}, "density_g_per_cm3": 3.68, "hydrostatic_bulk_modulus_GPa": 195, "bulk_modulus_bounds_GPa": [195, 195], "shear_modulus_bounds_GPa": [123, 124], "universal_anisotropy_index": 0.04, "bulk_over_shear_modulus": 1.57, "young_moduli_along_x_y_z_GPa": [302, 302, 262], "linear_compressibilities_along_x_y_z_per_TPa": [1.68, 1.68, 1.77], "longitudinal_sound_speed_km_per_s": 9.89, "transverse_sound_speed_km_per_s": 5.8, "mean_sound_speed_km_per_s": 6.43, "debye_temperature_K": 858, "minimum_lattice_thermal_conductivity_W_per_m_K": 2.4}, "ground_state": {"method": "r²SCAN", "program": "dft", "energy_above_hull_meV_per_atom": 20, "magnetic_order": "none"}, "notes_on_the_results": {"notes": ["The remaining notes are on the crystal's structure and ground state.", "At its size, the gap in r²SCAN is typically 20 to 40% too narrow, by our tests, and can be under half the real one."]}, "run_times": {"this_property": ["r²SCAN relaxation in a fixed cell for the elastic constants, 4 runs (26 atoms, 338 k-points, 4 steps): 25 to 51 s each on 16 vCPUs (AMD EPYC), summing to 2.5 min."]}}